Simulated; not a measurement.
{"formula": "Zn(IO3)2", "space_group": "P2_1", "property": "orbital make-up of the electronic states", "method": {"name": "r²SCAN, with Löwdin's projections of the states", "program": "our DFT code", "known_error": "In our tests on 61 crystals, our DFT code and VASP agreed within 0.05 eV on a centre and 1 point on a share nine times in ten, but another choice of orbitals often changes a share by 10 to 60% of itself, and typically moves a centre by 0.1 eV, or by 0.3 for an early metal's d and 0.7 for a metal's p."}, "notes": ["Our DFT code projects the states on free atoms' orbitals, made orthogonal by Löwdin's method, and our own script averages over energy, so counts and shares are approximate.", "A shell's centre is the mean energy of the middle 80% of its filled states, over all its element's atoms, and its marks are the means around their 10% and 90% points. Its count includes its share of the bonds, so a formally empty shell has one too.", "What a shell has below the lowest energy that is counted, as in the 2s bands of N, O and F, is left out, so its count can be short.", "In our tests against measurement (in arXiv:1505.05245 and arXiv:2007.11150), r²SCAN put the d states of Zn and Cd 1.6 to 3.2 eV too high.", "Energies are from the valence-band top, and states are counted down to −12 eV, or −17 for Zn 3d. A shell may have gaps between its marks, so its centre is a mean and needn't be a level. Weight in a distant band can pull a mark far out, and the centre too.", "The shares of the highest filled and the lowest empty state are means over any states that are degenerate with them. Those within 0.3 eV can differ, since a flatter band nearby can outweigh that state.", "The rest of the states lies in shells that aren't named, such as most elements' outer s, or in no orbital, as between the atoms. Most metals' empty p shells aren't projected on, so their neighbours' counts and shares take in part of that weight.", "These states are calculated without spin–orbit coupling, which would split I 5p.", "The remaining notes are on the crystal's structure and ground state.", "The gap in r²SCAN is typically 20 to 30% too narrow, by our tests."], "structure": {"cell": {"a": 5.493, "b": 5.176, "c": 9.42, "beta": 90.47}, "sites": [["Zn", "2a", 0.2312, 0, 0.2449], ["I", "2a", 0.2629, 0.433, 0.5669], ["I", "2a", 0.2698, 0.9139, 0.8995], ["O", "2a", 0.0129, 0.769, 0.3751], ["O", "2a", 0.0929, 0.7167, 0.776], ["O", "2a", 0.1507, 0.7902, 0.066], ["O", "2a", 0.338, 0.2219, 0.419], ["O", "2a", 0.4465, 0.2318, 0.1036], ["O", "2a", 0.4704, 0.2828, 0.6948]], "relaxed_in": "r²SCAN", "starting_structure": "a calculated one from the Materials Project"}, "values": {"filled_shells": {"Zn 3d": {"electrons_per_atom": 9.9, "centre_eV": -3.89, "lower_mark_eV": -5.2, "upper_mark_eV": -1.9}, "I 5p": {"electrons_per_atom": 2.2, "centre_eV": -5.05, "lower_mark_eV": -7.2, "upper_mark_eV": -1.9}, "O 2p": {"electrons_per_atom": 5.0, "centre_eV": -2.43, "lower_mark_eV": -5.9, "upper_mark_eV": -0.5}}, "shares_within_0.3_eV_of_the_valence_band_top_percent": {"O 2p": 79, "Zn 3d": 7, "I 5p": 5, "the rest": 8}, "shares_within_0.3_eV_of_the_conduction_band_bottom_percent": {"I 5p": 56, "O 2p": 27, "the rest": 17}, "shares_of_the_highest_filled_state_percent": {"O 2p": 78, "Zn 3d": 10, "I 5p": 4, "the rest": 8}, "shares_of_the_lowest_empty_state_percent": {"I 5p": 56, "O 2p": 28, "the rest": 16}}, "ground_state": {"method": "r²SCAN", "program": "our DFT code", "energy_above_hull_meV_per_atom": 0, "magnetic_order": "none"}, "run_times": {"this_property": ["Our DFT code, r²SCAN single point with density of states (18 atoms, 75 k-points, 660-point k-mesh for the density of states): 68 s on 16 vCPUs (AMD EPYC)."]}}